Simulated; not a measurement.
{"formula": "HfAg2Zn9", "space_group": "R-3m", "property": "relaxed structure and formation energy", "method": {"name": "r²SCAN", "program": "dft", "known_error": "On alloys and other crystals with few anions or none in our tests, it missed measured formation enthalpies by 0.05 eV per atom and volumes by 1.5% on average. Its competing phases and elements may have used any of our builds. Put on one zero, their energies agreed within 0.13 meV per atom in nine of ten, but about one magnetic run in fifty ended in another state."}, "notes": ["A learned potential took the relaxation's first steps, and DFT finished it. No distortion of lower symmetry was looked for, except any that an order of spins or orbitals brings, so the crystal may be unstable against one.", "The values with spin–orbit coupling rest on a further run, with no atom moved. All the others leave it out.", "The hull is built from a list of measured and predicted phases of these elements, in the same method. Most of those were relaxed by a learned potential and then loosely by DFT, which in a few left the potential's cell as it was.", "In our tests the cohesive energies of 22 transition metals missed by 0.4 eV per atom on average, and a compound carries its elements' errors in proportion.", "The states at the Fermi level are averaged over about 0.1 eV.", "A label such as Zn1 counts that element's sites, in the structure's order.", "The formation energy is relative to hcp Hf, fcc Ag and hcp Zn.", "Our list of phases has no other structure of this formula, so none was compared."], "values": {"formation_energy_eV_per_atom": -0.059, "energy_above_hull_meV_per_atom": 66, "cohesive_energy_eV_per_atom": 2.17, "band_gap_eV": 0.0, "states_at_fermi_level_per_eV_per_atom": 0.3, "unenhanced_sommerfeld_coefficient_mJ_per_K2_per_mol_of_atoms": 0.7, "density_g_per_cm3": 8.98, "volume_Å3_per_atom": 15.14, "magnetic_order": "none", "formation_energy_with_spin_orbit_eV_per_atom": -0.058, "band_gap_with_spin_orbit_eV": 0.0, "states_at_fermi_level_with_spin_orbit_per_eV_per_atom": 0.29, "dimensions_of_bonding": 3, "is_polar": false, "nearest_neighbours_Å": {"Zn–Zn": 2.49, "Ag–Zn": 2.86, "Hf–Zn": 2.93}, "neighbours": {"Hf": "18 Zn (6 at 2.93 and 12 at 3.27 Å) and 2 Ag at 3.39 Å", "Ag": "12 Zn (6 at 2.86, 3 at 3.01 and 3 at 3.05 Å), 3 Ag at 3.23 Å and 1 Hf at 3.39 Å", "Zn1": "6 Zn at 2.49 Å and 6 Ag at 3.01 Å [icosahedron]", "Zn2": "9 Zn (3 at 2.52, 3 at 2.54 and 3 at 2.93 Å) and 3 Hf at 2.93 Å", "Zn3": "7 Zn at 2.49 to 2.57 Å, 3 Ag (2 at 2.86 and 1 at 3.05 Å) and 2 Hf at 3.27 Å [icosahedron]"}, "lowest_mixture_of_other_formulas": [{"formula": "Hf5Zn39", "space_group": "C2/m", "share_of_atoms": 0.524, "formation_energy_eV_per_atom": -0.155, "structure_is_by_analogy": true}, {"formula": "Ag6Zn7", "space_group": "R-3m", "share_of_atoms": 0.361, "formation_energy_eV_per_atom": -0.052, "structure_is_from": "Alexandria"}, {"formula": "Hf6Zn23", "space_group": "Fm-3m", "share_of_atoms": 0.115, "formation_energy_eV_per_atom": -0.219, "structure_is_from": "Alexandria"}], "energy_above_that_mixture_meV_per_atom": 66}, "structure": {"cell": {"a": 5.076, "c": 24.419}, "sites": [["Hf", "3a", 0, 0, 0], ["Ag", "6c", 0, 0, 0.1389], ["Zn", "3b", 0, 0, 0.5], ["Zn", "6c", 0, 0, 0.3333], ["Zn", "18h", 0.1646, 0.8354, 0.2488]], "relaxed_in": "r²SCAN", "before_relaxation": {"source": "a calculated one from the Alexandria database", "space_group": "R-3m", "cell": {"a": 5.139, "c": 24.787}, "sites": [["Hf", "3a", 0, 0, 0], ["Ag", "6c", 0, 0, 0.1387], ["Zn", "3b", 0, 0, 0.5], ["Zn", "6c", 0, 0, 0.3335], ["Zn", "18h", 0.1645, 0.8355, 0.2488]]}}, "notes_on_the_results": {"notes": ["No lower state came from starting with parallel or opposed spins. The first, coarse run had moments, which died in the relaxation."]}, "run_times": {"relaxation_and_ground_state": ["The learned potential PET-MAD, first guess at the structure, which DFT may not use (12 atoms): 14 s on 4 vCPUs (AMD EPYC).", "r²SCAN single point, 7 runs (12 atoms): from 10 s (196 k-points, light settings) to 29 s (196 k-points, spin-polarised, light settings) on 4 vCPUs (Intel Xeon), summing to 2.1 min.", "r²SCAN single point, 3 runs (24 atoms, spin-polarised, light settings): from 24 s (98 k-points) to 68 s (128 k-points) on 16 vCPUs (Intel Xeon), summing to 2.3 min.", "r²SCAN relaxation, 2 runs (12 atoms, 242 k-points, spin-polarised, 4 steps): 13 to 23 s each on 16 vCPUs.", "r²SCAN single point with band energies (12 atoms, 256 k-points, bands at 150 k-points): 20 s on 16 vCPUs (Intel Xeon).", "r²SCAN single point with density of states (12 atoms, 108 k-points, 864-point k-mesh for the density of states): 6 s on 16 vCPUs (AMD EPYC).", "r²SCAN+SOC single point with density of states (12 atoms, 108 k-points, 864-point k-mesh for the density of states): 38 s on 16 vCPUs (Intel Xeon).", "Together these used 72 vCPU-minutes."]}}